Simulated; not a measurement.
{"formula": "TiCrFe", "space_group": "Amm2", "property": "Bader charges", "method": {"name": "r²SCAN, with Bader's analysis of the density", "program": "our DFT code", "known_error": "In our tests on over 100 crystals, our DFT code's and VASP's mean charges of an element differed by 0.01 e in the median, and by about 0.3 e at most, in perchlorates, where our DFT code's match a calculation with all the electrons."}, "notes": ["Sites are numbered by element in the order of the structure's list, and are given only where an element's atoms differ by 0.05 e or more.", "A Bader charge is not an oxidation state: in a salt it's usually smaller, and in an alloy it also counts how the atoms share the space.", "Our own script averages the atoms' charges, and gives any maximum of the density on a bond between two like atoms of a non-metal or metalloid to those atoms.", "Electrons between the atoms, as in an electride, count as an atom's unless the density has a maximum there.", "The remaining notes are on the crystal's structure and ground state.", "r²SCAN puts the magnetic metals Cr, Fe and Co too low in energy beside many of their compounds, so one that has been made can seem unstable, most of all where that element is among its competing phases.", "r²SCAN can give a metal moments that are too large, or that the real one lacks, and can choose the wrong order."], "caution": "The crystal's structure or ground state is in some doubt; see the notes after the results.", "structure": {"cell": {"a": 7.748, "b": 4.823, "c": 8.437}, "sites": [["Ti", "4c", 0.1885, 0, 0], ["Ti", "4c", 0.3096, 0, 0.3329], ["Cr", "4c", 0.2436, 0, 0.6675], ["Cr", "4d", 0, 0.2422, 0.2522], ["Fe", "2a", 0, 0, 0.4972], ["Fe", "2b", 0.5, 0, 0.8366], ["Fe", "4e", 0.5, 0.2461, 0.082]], "relaxed_in": "r²SCAN", "starting_structure": "a guess, made by putting other elements into another crystal's structure, and relaxing or resizing it with learned potentials"}, "values": {"mean_charges_e": {"Ti": 1.29, "Cr": -0.4, "Fe": -0.88}, "charges_of_unlike_sites_e": {"Cr1": -0.36, "Cr2": -0.44, "Fe1": -1.12, "Fe2": -0.82, "Fe3": -0.8}, "mean_basin_volumes_Å3": {"Ti": 10.5, "Cr": 13.9, "Fe": 15.0}}, "ground_state": {"method": "r²SCAN", "program": "our DFT code", "energy_above_hull_meV_per_atom": 154, "magnetic_order": "ferrimagnetic", "kind_of_order_is_decided_in_this_method": false}, "notes_on_the_results": {"notes": ["The remaining notes are on the crystal's structure and ground state.", "The magnetic order is undecided, since the lowest states are too close to rank with confidence."]}, "run_times": {"this_property": ["Our DFT code, r²SCAN single point with Bader charges (12 atoms, 600 k-points, spin-polarised): 1.9 min on 16 vCPUs (AMD EPYC)."]}}